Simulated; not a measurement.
{"formula": "MoOs3", "space_group": "P6_3/mmc", "property": "optical response and colour of a metal", "method": {"name": "r²SCAN", "program": "dft", "known_error": "In our tests on 21 metals, its reflectance near 633 nm missed the measured one by 4 percentage points in the median, but by 19 to 28 in copper, TiN and AuAl₂, and in an earlier test by 38 in VN."}, "notes": ["The spectrum is that of independent particles, without local fields or spin–orbit coupling. The free electrons' damping isn't calculated, but taken as 0.1 eV. The transitions between bands are smeared by 0.1 eV, and their lifetimes, which would smooth peaks and dips, are left out.", "A reflectance is a flat surface's at normal incidence, and the colour is that of its mirror reflection in daylight. They and ε are means over polarisations. The film is free-standing and has that mean ε, and the sunlight is AM1.5G. The sphere is far smaller than the wavelength, and a value for a range is a mean over photon energy. The dip is the lowest clear local minimum from 390 to 750 nm, and its place is only rough.", "The lowest plasmon is taken as the first energy at which ε₁ rises through zero with an ε₂ under 2, or under 5 if that zero is sharp. The strongest peak of energy loss can lie far higher. Over 8 eV ε₁ often grazes zero, so the plasmon can be many eV wide, and another zero could have counted. Its energy hasn't been tested against measurement."], "structure": {"cell": {"a": 5.511, "c": 4.37}, "sites": [["Mo", "2c", "1/3", "2/3", 0.25], ["Os", "6h", 0.8337, 0.6674, 0.25]], "relaxed_in": "r²SCAN", "starting_structure": "a calculated one, made by putting other elements into a structure from the Materials Project or the Crystallography Open Database and relaxing it with the learned potential PET-OMat"}, "values": {"unscreened_plasma_energy_of_free_electrons_eV": 6.6, "least_unscreened_plasma_energy_over_polarisations_eV": 5.28, "polarisation_of_plasmon_and_onset": "along c", "lowest_plasmon_eV": 13.1, "interband_onset_eV": null, "reflectance_percent": {"450 nm": 58, "550 nm": 52, "633 nm": 51, "650 nm": 52}, "permittivity_at_633_nm": {"ε1": 7.5, "ε2": 21}, "dip_in_reflectance": {"wavelength_nm": 620, "reflectance_percent": 51}, "interband_ε2": {"0.5 eV": 84, "0.75 eV": 50, "1 eV": 41, "1.25 eV": 32, "1.5 eV": 22, "2 eV": 20, "3 eV": 43, "5 eV": 18}, "colour_CIELAB": {"L*": 77, "a*": 2, "b*": -5, "C*": 6}, "sunlight_absorbed_by_an_opaque_piece_percent": 36, "daylight_through_a_10_nm_film_percent": 19, "width_of_hyperbolic_range_eV": 0.0, "absorption_of_a_small_sphere_in_water_um2_per_um3": {"400 to 700 nm": 6.9, "700 to 1350 nm": 4.4}, "mean_interband_ε2_from_800_to_2500_nm": 42}, "ground_state": {"method": "r²SCAN", "program": "dft", "energy_above_hull_meV_per_atom": 0, "magnetic_order": "none"}, "notes_on_the_results": {"notes": ["The free electrons' plasma energy is 6.60 eV (5.3 across c and 8.7 along c). The plasmon is given for light polarised along c, where the crystal conducts best. That polarisation's ε₁ first rises through zero at 2.06 eV, but with an ε₂ of 23 that is too damped to count as a plasmon. The lowest zero that is sharp, or has little loss, is the plasmon at 13.10 eV.", "Up to 8 eV, the mean ε₂ of the transitions between bands has a local peak of 43 at 3.0 eV. For light polarised along c, the ε₂ of the transitions between bands is already over 1 at 0.3 eV, the lowest energy that is looked at, so no onset is given. A clear window, in which it stays under 1 just above the plasmon, is looked for only where the plasmon lies under 5 eV.", "At 633 nm, by axis, ε is 12 + 19i across c and −1.3 + 24i along c. Depending on the polarisation, it reflects 48% across c and 57% along c, a contrast of 9 points.", "Between 0.5 and 5 eV, a small sphere of it in water absorbs with its most prominent peak at 1.68 eV, where its cross-section for each volume is 7.9 μm² per μm³ and ε is −7.8 + 22i for the polarisation that absorbs most. By 5 eV that cross-section has risen further, to 24. The sphere's plasmon needs ε₁ near −3.5 and a small ε₂.", "From 1.60 eV to 2.06 eV, ε₁ is negative for one polarisation and positive for another, and that is the widest of several such stretches. But to count as hyperbolic it has to be larger in size than ε₂ in both, and no such range is 0.05 eV wide. Within that stretch it comes nearest at 1.72 eV, where ε is 5.7 + 20i across c and −6.4 + 22i along c."]}, "run_times": {"this_property": ["r²SCAN single point with independent-particle optics (8 atoms, 640 k-points, 140 bands, k·p interpolation between the k-points): 2.7 min on 4 vCPUs (Intel Xeon)."]}}